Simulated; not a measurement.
{"material": "ZrO2 with Lu on 12.5% of the cation sites and Ta on 12.5% of the cation sites, stress-free", "wanted": "its permittivity, stiffness and piezoelectric constants", "series": ["Fluorite oxides with 4 Lu on cation sites and 4 Ta on cation sites, in a cell of 32 formula units, stress-free: the host changes", "ZrO2 with 4 X on cation sites and 4 Ta on cation sites, in a cell of 32 formula units, stress-free: the element X changes", "ZrO2 with n Lu on cation sites and n Ta on cation sites, in a cell of 32 formula units, stress-free: the number n changes"], "method": "Plane-wave PAW DFT in our DFT code, at 0 K, in a neutral periodic cell of 32 formula units, Zr24Lu4Ta4O64, with a smooth cutoff centred at 570 eV (510 in HSE06). Structures were searched with the learned potential PET-MAD, and relaxed on the forces of r²SCAN+rVV10. The cations are in one fixed quasi-random arrangement. The search for the tetragonal phase leans against forms in which Hf and Zr lose their eighth bond, so such a form can lie lower. The cell's edges are relaxed and its angles held, but for the monoclinic one. Values in r²SCAN, PBEsol, LDA and HSE06 are each relaxed again in that functional, on its own lattice. Gaps are between the last filled and the first empty level on four k-points that include Γ, after a search for lower electronic states. Optical permittivities and Born charges are by perturbation theory, on k-points that our DFT code refines. The ions' harmonic response, the stiffness and the Berry phases are by finite differences on the k-point (¼, ¼, ¼), and in HSE06 on those four points.", "definitions": "Permittivities are relative and at fixed strain, stiffnesses are at fixed field, and piezoelectric constants are the proper ones. All are those of one domain, with no part from moving walls, hopping defects or a change of phase. Axes 1, 2 and 3 are x, y and z, which lie along or near each cell's a, b and c. In the polar phase a is the long axis, and c points along the polarisation as counted from the fluorite structure. The tetragonal phase has a cell like the fluorite's, and its fourfold axis is that of its largest shift, which is usually a. d33f is along c, with the plane across it clamped. A mean is a third of the trace. The effective polar frequency is that at which one vibration with all the Born charges' strength would give the ions' part of the permittivity. The shifts are means along axis 3, for a field or a strain along it, and linearity is tested only there. Coordinations are Hoppe's effective ones.", "known_errors": ["Mean errors of r²SCAN+rVV10 against measurements at room temperature, with marks that were set beforehand: monoclinic and polar fluorites' static permittivity, 17% on 4 values (mark 25%); bulk yttria-stabilised zirconia's static permittivity, 21% on 4 values (mark 20%) and 44% on 1 change with doping, which misses; doped tetragonal and cubic films' static permittivity, 41% on 6 values (mark 25%), which misses; yttria-stabilised zirconia's optical permittivity, 9% on 1 value (mark 10%).", "For HfO2 and its alloys alone, the sizes were off by these amounts: static permittivity −31 to +145% (8 values).", "For ZrO2 and its alloys alone, the sizes were off by these amounts: static permittivity −11 to +27% (6 values); optical permittivity +9% (1 value).", "Laboratories differ by up to about half on these permittivities. Stiffnesses, piezoelectric constants, strained films and uncompensated vacancies weren't checked against measurements.", "Against denser k-meshes, in one or two doped cells, the semilocal permittivities, stiffnesses and e33 moved by 0.2% at most, and the shears' e by under 2%, but the one k-point splits tetragonal HfO2's two equal principal values by up to 6%.", "In 16 polar cells VASP, along our DFT code's patterns of shifts, differed on average by 2.9% in the ions' part of ε33, 3.7% in e33 and 0.6% in C33.", "In 3 doped hafnias, the standard deviation between two or three quasi-random arrangements was 0 to 2% in the monoclinic phase's mean static permittivity, 1 to 5% in the polar one's, 18 to 39% in the tetragonal one's and 7 to 43% in e33.", "In 5 doped zirconias, the standard deviation between two or three quasi-random arrangements was 0 to 1% in the monoclinic phase's mean static permittivity, 1 to 10% in the polar one's, 2 to 7% in the tetragonal one's and 3 to 32% in e33."], "phases": {"polar orthorhombic (Pca2₁)": {"mean_static_permittivity": {"r²SCAN+rVV10": 25.1, "r²SCAN": 26.2, "PBEsol": 26.5, "LDA": 24.5, "HSE06": 25.3}, "static_permittivity_11_22_33": {"r²SCAN+rVV10": [21.7, 27.4, 26.3], "r²SCAN": [22.2, 28.7, 27.6], "PBEsol": [23.0, 29.4, 26.9], "LDA": [21.6, 27.1, 24.9], "HSE06": [21.4, 27.7, 26.8]}, "mean_optical_permittivity": {"r²SCAN+rVV10": 5.04, "r²SCAN": 5.02, "PBEsol": 5.5, "LDA": 5.5, "HSE06": 4.66}, "e33_C_per_m2": {"r²SCAN+rVV10": -1.67, "r²SCAN": -1.57, "PBEsol": -1.53, "LDA": -1.72, "HSE06": -1.52}, "e31_C_per_m2": {"r²SCAN+rVV10": -1.91, "r²SCAN": -2.32, "PBEsol": -1.77, "LDA": -1.35, "HSE06": -2.44}, "e32_C_per_m2": {"r²SCAN+rVV10": -1.81, "r²SCAN": -1.88, "PBEsol": -1.68, "LDA": -1.58, "HSE06": -1.82}, "e15_C_per_m2": {"r²SCAN+rVV10": -0.29, "r²SCAN": -0.37, "PBEsol": -0.28, "LDA": -0.2, "HSE06": -0.39}, "e24_C_per_m2": {"r²SCAN+rVV10": 0.74, "r²SCAN": 0.73, "PBEsol": 0.78, "LDA": 0.79, "HSE06": 0.63}, "d33_pm_per_V": {"r²SCAN+rVV10": -2.7, "r²SCAN": -2.1, "PBEsol": -2.5, "LDA": -3.4, "HSE06": -1.9}, "d31_pm_per_V": {"r²SCAN+rVV10": -3.6, "r²SCAN": -5.8, "PBEsol": -3.4, "LDA": -1.4, "HSE06": -6.7}, "d32_pm_per_V": {"r²SCAN+rVV10": -2.6, "r²SCAN": -2.5, "PBEsol": -2.5, "LDA": -2.3, "HSE06": -2.1}, "d15_pm_per_V": {"r²SCAN+rVV10": -3.3, "r²SCAN": -4.6, "PBEsol": -3.5, "LDA": -2.1, "HSE06": -5.1}, "d24_pm_per_V": {"r²SCAN+rVV10": 8.7, "r²SCAN": 8.8, "PBEsol": 9.8, "LDA": 9.2, "HSE06": 7.4}, "d33f_pm_per_V": {"r²SCAN+rVV10": -4.64, "r²SCAN": -4.32, "PBEsol": -4.38, "LDA": -4.76, "HSE06": -4.06}, "C11_C22_C33_GPa": {"r²SCAN+rVV10": [354, 378, 362], "r²SCAN": [321, 374, 365], "PBEsol": [345, 366, 351], "LDA": [389, 386, 362], "HSE06": [312, 386, 378]}, "C23_C13_C12_GPa": {"r²SCAN+rVV10": [123, 103, 138], "r²SCAN": [121, 91, 122], "PBEsol": [122, 105, 137], "LDA": [131, 124, 160], "HSE06": [123, 86, 118]}, "C44_C55_C66_GPa": {"r²SCAN+rVV10": [86, 86, 124], "r²SCAN": [84, 78, 117], "PBEsol": [80, 81, 118], "LDA": [85, 91, 129], "HSE06": [86, 76, 117]}, "Hill_bulk_and_shear_moduli_GPa": {"r²SCAN+rVV10": [202, 106], "r²SCAN": [191, 102], "PBEsol": [199, 100], "LDA": [218, 107], "HSE06": [190, 103]}, "gap_eV": {"r²SCAN+rVV10": 4.0, "r²SCAN": 4.03, "PBEsol": 3.52, "LDA": 3.48, "HSE06": 5.24}, "lattice_constants_A": {"r²SCAN+rVV10": [5.266, 5.058, 5.084], "r²SCAN": [5.284, 5.069, 5.099], "PBEsol": [5.255, 5.049, 5.075], "LDA": [5.209, 5.013, 5.032], "HSE06": [5.272, 5.06, 5.09]}, "what_explains_them_in_r²SCAN+rVV10": {"volume_per_cation_site_A3": 33.85, "density_g_per_cm3": 7.109, "by_element": {"Lu": {"coordination": 6.7, "bond_A": 2.227, "bader_charge_e": 2.22, "mean_born_charge_e": 3.93, "shift_against_O_pm_per_MV_per_cm": 0.85, "shift_against_O_pm_per_percent_of_strain": -1.43}, "Zr": {"coordination": 6.7, "bond_A": 2.145, "bader_charge_e": 2.69, "mean_born_charge_e": 5.38, "shift_against_O_pm_per_MV_per_cm": 0.89, "shift_against_O_pm_per_percent_of_strain": -1.2}, "Ta": {"coordination": 6.5, "bond_A": 2.04, "bader_charge_e": 3.03, "mean_born_charge_e": 6.3, "shift_against_O_pm_per_MV_per_cm": 0.77, "shift_against_O_pm_per_percent_of_strain": -1.09}, "O": {"coordination": 3.3, "bond_A": 2.134, "bader_charge_e": -1.34, "mean_born_charge_e": -2.66}}, "largest_shear_stress_that_the_held_shape_leaves_GPa": 0.3, "anions'_mean_polar_shift_A": 0.288, "effective_polar_frequency_per_cm": 300, "ions'_part_of_the_permittivity_33": {"linear": 21.4, "between fields of ±1 MV/cm": 21.4}, "with_the_ions_clamped": {"e33_C_per_m2": 0.65, "C33_GPa": 425}, "ions'_part_of_e33_C_per_m2": {"linear": -2.32, "between strains of ±0.5%": -2.32}}, "second_code": {"method": "VASP 6.6.1, in r²SCAN+rVV10 at 600 eV on a shifted 2×2×2 k-mesh, from its own forces, stresses and Berry phases at our DFT code's structure, with the ions free only along our DFT code's patterns of shifts", "ions'_part_of_the_permittivity_33": {"our DFT code": 21.35, "VASP": 21.17}, "e33_C_per_m2": {"our DFT code": -1.67, "VASP": -1.77}, "C33_GPa": {"our DFT code": 362, "VASP": 360}}}, "tetragonal (P4₂/nmc)": {"mean_static_permittivity": {"r²SCAN+rVV10": 36.4, "r²SCAN": 39.6, "PBEsol": 38.8, "LDA": 35.7, "HSE06": 38.4}, "static_permittivity's_principal_values": {"r²SCAN+rVV10": [22.4, 43.1, 43.7], "r²SCAN": [22.0, 47.6, 49.3], "PBEsol": [24.3, 45.7, 46.5], "LDA": [25.0, 38.9, 43.2], "HSE06": [22.4, 44.9, 47.8]}, "mean_optical_permittivity": {"r²SCAN+rVV10": 5.03, "r²SCAN": 5.0, "PBEsol": 5.5, "LDA": 5.51, "HSE06": 4.66}, "Hill_bulk_and_shear_moduli_GPa": {"r²SCAN+rVV10": [195, 69]}, "gap_eV": {"r²SCAN+rVV10": 4.08, "r²SCAN": 4.13, "PBEsol": 3.6, "LDA": 3.52, "HSE06": 5.39}, "lattice_constants_A": {"r²SCAN+rVV10": [5.108, 5.187, 5.091], "r²SCAN": [5.117, 5.215, 5.102], "PBEsol": [5.098, 5.17, 5.082], "LDA": [5.06, 5.105, 5.042], "HSE06": [5.105, 5.196, 5.09]}, "share_of_Hf_and_Zr_with_eight_bonds_of_those_that_vacancies_allow": {"r²SCAN+rVV10": 1.0, "r²SCAN": 0.96, "PBEsol": 1.0, "LDA": 1.0, "HSE06": 0.92}, "what_explains_them_in_r²SCAN+rVV10": {"volume_per_cation_site_A3": 33.72, "density_g_per_cm3": 7.135, "by_element": {"Lu": {"coordination": 7.6, "bond_A": 2.278, "bader_charge_e": 2.24, "mean_born_charge_e": 4.0, "shift_against_O_pm_per_MV_per_cm": 1.42}, "Zr": {"coordination": 6.8, "bond_A": 2.156, "bader_charge_e": 2.7, "mean_born_charge_e": 5.45, "shift_against_O_pm_per_MV_per_cm": 1.51}, "Ta": {"coordination": 4.8, "bond_A": 1.947, "bader_charge_e": 3.0, "mean_born_charge_e": 6.05, "shift_against_O_pm_per_MV_per_cm": 1.69}, "O": {"coordination": 3.2, "bond_A": 2.135, "bader_charge_e": -1.34, "mean_born_charge_e": -2.67}}, "largest_shear_stress_that_the_held_shape_leaves_GPa": 0.2, "anions'_mean_tetragonal_shift_along_a_b_c_A": [0.1, 0.24, 0.07], "effective_polar_frequency_per_cm": 240, "ions'_part_of_the_permittivity_33": {"linear": 38.1, "between fields of ±1 MV/cm": 38.3}}}, "monoclinic (P2₁/c)": {"mean_static_permittivity": {"r²SCAN+rVV10": 20.1, "r²SCAN": 20.4, "PBEsol": 20.9, "LDA": 19.8, "HSE06": 19.6}, "static_permittivity's_principal_values": {"r²SCAN+rVV10": [16.1, 21.2, 23.0], "r²SCAN": [16.5, 21.4, 23.3], "PBEsol": [16.9, 21.9, 24.0], "LDA": [15.9, 20.7, 22.7], "HSE06": [16.2, 20.3, 22.3]}, "mean_optical_permittivity": {"r²SCAN+rVV10": 4.9, "r²SCAN": 4.85, "PBEsol": 5.31, "LDA": 5.32, "HSE06": 4.5}, "Hill_bulk_and_shear_moduli_GPa": {"r²SCAN+rVV10": [160, 92]}, "gap_eV": {"r²SCAN+rVV10": 3.8, "r²SCAN": 3.82, "PBEsol": 3.31, "LDA": 3.29, "HSE06": 4.98}, "lattice_constants_A": {"r²SCAN+rVV10": [5.273, 5.119, 5.232], "r²SCAN": [5.323, 5.147, 5.224], "PBEsol": [5.288, 5.123, 5.212], "LDA": [5.226, 5.077, 5.182], "HSE06": [5.325, 5.15, 5.2]}, "what_explains_them_in_r²SCAN+rVV10": {"angles_deg": [90.0, 90.0, 99.0], "volume_per_cation_site_A3": 34.88, "density_g_per_cm3": 6.899, "by_element": {"Lu": {"coordination": 6.7, "bond_A": 2.217, "bader_charge_e": 2.21, "mean_born_charge_e": 3.87, "shift_against_O_pm_per_MV_per_cm": 0.5}, "Zr": {"coordination": 6.7, "bond_A": 2.141, "bader_charge_e": 2.68, "mean_born_charge_e": 5.31, "shift_against_O_pm_per_MV_per_cm": 0.59}, "Ta": {"coordination": 6.5, "bond_A": 2.044, "bader_charge_e": 3.03, "mean_born_charge_e": 6.31, "shift_against_O_pm_per_MV_per_cm": 0.55}, "O": {"coordination": 3.4, "bond_A": 2.134, "bader_charge_e": -1.33, "mean_born_charge_e": -2.63}}, "largest_shear_stress_that_the_held_shape_leaves_GPa": 0.7, "effective_polar_frequency_per_cm": 341, "ions'_part_of_the_permittivity_33": {"linear": 16.1, "between fields of ±1 MV/cm": 16.2}}}}, "changes": {"from": "ZrO2, stress-free", "the polar phase's mean static permittivity": {"r²SCAN+rVV10": 0.1, "r²SCAN": 0.4, "PBEsol": 0.1, "LDA": 0.0, "HSE06": 0.5, "methods_agree_on_the_sign": "too close to tell"}, "the polar phase's e33, in C/m²": {"r²SCAN+rVV10": -0.01, "r²SCAN": -0.09, "PBEsol": 0.03, "LDA": 0.06, "HSE06": -0.11, "methods_agree_on_the_sign": "no"}, "the polar phase's d33 with its plane clamped, in pm/V": {"r²SCAN+rVV10": -0.21, "r²SCAN": -0.42, "PBEsol": -0.09, "LDA": 0.0, "HSE06": -0.5, "methods_agree_on_the_sign": "too close to tell"}, "the tetragonal phase's mean static permittivity": {"r²SCAN+rVV10": -12.3, "r²SCAN": -17.2, "PBEsol": -12.7, "LDA": -4.5, "HSE06": -13.9, "methods_agree_on_the_sign": "yes"}, "the monoclinic phase's mean static permittivity": {"r²SCAN+rVV10": 0.3, "r²SCAN": 0.3, "PBEsol": 0.3, "LDA": 0.3, "HSE06": 0.4, "methods_agree_on_the_sign": "yes"}}, "r²SCAN+rVV10_structure_of_the_polar_phase": {"cell_A": [[10.532, 0.0, 0.0], [0.0, 10.115, 0.0], [0.0, 0.0, 10.168]], "fractional_positions": {"Lu": "0.9866 0.9920 0.9981; 0.5131 0.7580 0.7466; 0.4835 0.4948 0.4990; 0.2356 0.2552 0.0015", "Zr": "0.9826 0.9927 0.4990; 0.0128 0.7584 0.7478; 0.0117 0.7593 0.2480; 0.9865 0.4924 0.9989; 0.9850 0.4936 0.5003; 0.0168 0.2575 0.7492; 0.0181 0.2575 0.2497; 0.7643 0.9905 0.7531; 0.7652 0.9907 0.2495; 0.7350 0.7609 0.0016; 0.7308 0.7609 0.5016; 0.7666 0.4919 0.2466; 0.7349 0.2562 0.0005; 0.7356 0.2590 0.4990; 0.4833 0.9874 0.0007; 0.4846 0.9929 0.5034; 0.5158 0.7590 0.2520; 0.4849 0.4919 0.9996; 0.5143 0.2588 0.7499; 0.2642 0.9898 0.7514; 0.2635 0.9916 0.2469; 0.2356 0.7570 0.0004; 0.2347 0.7613 0.5023; 0.2347 0.2596 0.5024", "Ta": "0.7671 0.4906 0.7501; 0.5182 0.2586 0.2494; 0.2680 0.4889 0.7532; 0.2662 0.4909 0.2504", "O": "0.8653 0.8479 0.8706; 0.8819 0.8578 0.6242; 0.8655 0.8573 0.3750; 0.8770 0.8509 0.1278; 0.9312 0.5835 0.8111; 0.8132 0.5894 0.5797; 0.9326 0.5916 0.3216; 0.8166 0.5884 0.0675; 0.8600 0.3612 0.8709; 0.8845 0.3597 0.6257; 0.8648 0.3594 0.3750; 0.8861 0.3571 0.1226; 0.9275 0.0943 0.8127; 0.8140 0.0920 0.5663; 0.9301 0.0921 0.3210; 0.8081 0.0901 0.0712; 0.6219 0.8933 0.8779; 0.6331 0.9049 0.6225; 0.6156 0.8983 0.3737; 0.6299 0.8936 0.1265; 0.6878 0.6437 0.8172; 0.5662 0.6734 0.5556; 0.6829 0.6585 0.3168; 0.5659 0.6589 0.0667; 0.6178 0.3973 0.8721; 0.6433 0.3980 0.6290; 0.6104 0.3858 0.3671; 0.6343 0.3907 0.1245; 0.6786 0.1593 0.8237; 0.5639 0.1676 0.5678; 0.6793 0.1638 0.3132; 0.5596 0.1643 0.0791; 0.3638 0.8583 0.8779; 0.3767 0.8606 0.6215; 0.3662 0.8611 0.3734; 0.3847 0.8471 0.1246; 0.4221 0.5841 0.8232; 0.3089 0.5936 0.5861; 0.4240 0.5897 0.3084; 0.3108 0.5824 0.0755; 0.3655 0.3602 0.8708; 0.3772 0.3568 0.6291; 0.3602 0.3568 0.3663; 0.3921 0.3575 0.1324; 0.4321 0.0923 0.8221; 0.3171 0.0928 0.5690; 0.4368 0.1046 0.3186; 0.3190 0.0783 0.0732; 0.1200 0.8832 0.8701; 0.1306 0.8965 0.6228; 0.1140 0.8883 0.3741; 0.1378 0.8867 0.1273; 0.1819 0.6459 0.8159; 0.0628 0.6646 0.5635; 0.1856 0.6484 0.3154; 0.0619 0.6627 0.0632; 0.1187 0.3983 0.8712; 0.1371 0.4013 0.6282; 0.1212 0.3989 0.3757; 0.1373 0.4073 0.1328; 0.1777 0.1555 0.8136; 0.0634 0.1671 0.5650; 0.1832 0.1571 0.3241; 0.0647 0.1664 0.0800"}}, "run_times": ["one phase's search with PET-MAD, and its r²SCAN+rVV10 relaxations in our DFT code, 6 runs (96 atoms): 184 to 344 s each on 8 vCPUs (AMD EPYC).", "r²SCAN+rVV10 relaxations and responses to fields and strains, for 3 phases, in our DFT code (96 atoms): 3,528 s on 16 vCPUs (AMD EPYC).", "the phases relaxed again in r²SCAN, in our DFT code, with steps from PET-MAD (96 atoms): 236 s on 8 vCPUs (AMD EPYC).", "r²SCAN relaxations and responses to fields and strains, for 3 phases, in our DFT code (96 atoms): 1,771 s on 16 vCPUs (AMD EPYC).", "the phases relaxed again in PBEsol, in our DFT code, with steps from PET-MAD (96 atoms): 139 s on 8 vCPUs (AMD EPYC).", "PBEsol relaxations and responses to fields and strains, for 3 phases, in our DFT code (96 atoms): 1,554 s on 16 vCPUs (AMD EPYC).", "the phases relaxed again in LDA, in our DFT code, with steps from PET-MAD (96 atoms): 198 s on 8 vCPUs (AMD EPYC).", "LDA relaxations and responses to fields and strains, for 3 phases, in our DFT code (96 atoms): 1,192 s on 16 vCPUs (AMD EPYC).", "HSE06 relaxations and responses to fields and strains, for 3 phases, in our DFT code (96 atoms): 417 s on one H200."]}